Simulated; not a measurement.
{"formula": "AgAlP2Se6", "space_group": "C2", "property": "piezoelectric response", "method": {"name": "r²SCAN+rVV10, from the Berry phases and stresses of strained cells, the Born charges and the vibrations at Γ, at 0 K, with the response to a field in r²SCAN", "program": "dft", "known_error": "In our tests of r²SCAN on three crystals like wurtzite, d₃₃ was 2 to 20% from the measured one, and a soft crystal's coefficients, or those whose electrons' and atoms' parts largely cancel, can be much further off."}, "notes": ["The coefficients are the independent ones of one domain, in Voigt's notation, with x along a and y in the plane of a and b. e is for a held strain, and d for a free crystal. Both change sign in the inverted crystal.", "The remaining notes are on the crystal's structure and ground state.", "r²SCAN+rVV10 puts Cu's and Ag's filled d levels too high, so such a compound's gap is typically 0.6 to 1.1 eV too narrow, and can close."], "values": {"largest_longitudinal_e_C_per_m2": 0.18, "largest_longitudinal_d_pC_per_N": 3.0, "largest_shear_d_pC_per_N": 6.1, "size_of_hydrostatic_d_pC_per_N": 0.4, "largest_longitudinal_g_mV_m_per_N": 23.3, "largest_thickness_coupling_k2_percent": 0.3, "largest_shear_thickness_coupling_k2_percent": 0.9, "largest_clamped_film_e31f_C_per_m2": 0.25, "largest_harvesting_figure_GPa": 0.5, "e_C_per_m2": {"e14": 0.0, "e16": 0.19, "e21": 0.18, "e22": -0.17, "e23": 0.01, "e25": 0.0, "e34": 0.01, "e36": 0.0}, "d_pC_per_N": {"d14": 0.8, "d16": 6.0, "d21": 2.8, "d22": -2.8, "d23": 0.3, "d25": -1.1, "d34": 1.9, "d36": -0.1}, "elastic_constants_GPa": {"C11": 101, "C12": 39.1, "C13": 5.7, "C22": 102, "C23": 6.7, "C33": 33.6, "C44": 6.8, "C55": 7.2, "C66": 30.9, "C15": 0.6, "C25": -1.2, "C35": -0.2, "C46": -1.2}}, "structure": {"cell": {"a": 6.341, "b": 10.994, "c": 7.059, "beta": 106.72}, "sites": [["Ag", "2a", 0, 0, 0], ["Al", "2a", 0, 0.6662, 0], ["P", "4c", 0.0528, 0.3334, 0.1644], ["Se", "4c", 0.2189, 0.5093, 0.2535], ["Se", "4c", 0.225, 0.6756, 0.7502], ["Se", "4c", 0.2465, 0.8146, 0.2508]], "relaxed_in": "r²SCAN+rVV10", "starting_structure": "a calculated one from the Materials Project"}, "ground_state": {"method": "r²SCAN+rVV10", "program": "dft", "energy_above_hull_meV_per_atom": 0, "magnetic_order": "none"}, "notes_on_the_results": {"notes": ["The longitudinal e is largest in size along (x, y, z) = (0.86, 0.50, 0.00), at +0.18 C/m². Of that, +0.19 comes from the electrons with the atoms held, and −0.01 from the atoms' shifts.", "A plate's most nearly longitudinal thickness vibration has a coupling k² of up to 0.3%, with the plate's normal along (x, y, z) = (0.86, 0.50, 0.00). Along it, the static permittivity with the cell held is 14.3, and the stiffness against stretching is 101 GPa. A shear thickness vibration's k² is up to 0.9%, with the normal along a. Its motion is along (x, y, z) = (0.00, 1.00, 0.00), with an e of 0.19 C/m² in size and a stiffness at zero field of 30.9 GPa. The static permittivity along that normal is 14.3.", "In a film that its substrate holds in the plane, the transverse coefficient e₃₁,f, which is the charge on its faces for a stretch in the plane, is up to 0.25 C/m² in size, with the film's normal along (x, y, z) = (0.87, 0.50, 0.00). With that normal, e₃₁,f is −0.25 C/m² for a stretch along (x, y, z) = (−0.50, 0.87, −0.01), against −0.01 for one across that. Of the −0.25, −0.27 comes from the electrons with the atoms held, and +0.02 from the atoms' shifts. The harvesting figure e₃₁,f²/ε is up to 0.50 GPa, with the normal along (x, y, z) = (0.87, 0.50, 0.00), where the film's relative permittivity is 14.3.", "In size, the largest longitudinal d is 3.0 pC/N, along (x, y, z) = (0.86, 0.50, 0.00). The largest voltage coefficient g of a plate with electrodes on its faces, which is d over the free crystal's permittivity, both along its normal, is 23.3 mV m/N, along (x, y, z) = (0.86, 0.50, 0.00). The largest shear coefficient of any cut is 6.1 pC/N in size, with the field along (x, y, z) = (1.00, 0.00, 0.09), and the shear in a plane that contains the field. The hydrostatic coefficient, which is the polarisation that an equal pressure on all sides gives, is 0.4 pC/N in size. For a field along the polar axis, in whichever sense gives the larger result, the least of the three principal strain coefficients is −2.8 pC/N."]}, "run_times": {"this_property": ["r²SCAN+rVV10 finite-difference Γ-point phonons with their ground state (10 atoms, 80 k-points): 2.0 min on 16 vCPUs (AMD EPYC).", "r²SCAN DFPT permittivity and Born charges with their ground state (10 atoms, 80 k-points, further k-points of its own for the field's response): 43 s on 16 vCPUs (AMD EPYC).", "r²SCAN+rVV10 single point with Berry-phase polarisation, 9 runs (10 atoms, 180 k-points): 13 to 25 s each on 16 vCPUs (AMD EPYC), summing to 2.6 min.", "Together these used 85 vCPU-minutes."]}}